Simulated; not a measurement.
{"formula": "Sc2Fe5AlB2", "space_group": "P4/mbm", "property": "Bader charges", "method": {"name": "r²SCAN, with Bader's analysis of the density", "program": "our DFT code", "known_error": "In our tests on over 100 crystals, our DFT code's and VASP's mean charges of an element differed by 0.01 e in the median, and by about 0.3 e at most, in perchlorates, where our DFT code's match a calculation with all the electrons."}, "notes": ["Sites are numbered by element in the order of the structure's list, and are given only where an element's atoms differ by 0.05 e or more.", "A Bader charge is not an oxidation state: in a salt it's usually smaller, and in an alloy it also counts how the atoms share the space.", "Our own script averages the atoms' charges, and gives any maximum of the density on a bond between two like atoms of a non-metal or metalloid to those atoms.", "Electrons between the atoms, as in an electride, count as an atom's unless the density has a maximum there.", "The remaining notes are on the crystal's structure and ground state.", "r²SCAN puts the magnetic metals Cr, Fe and Co too low in energy beside many of their compounds, so one that has been made can seem unstable, most of all where that element is among its competing phases.", "r²SCAN can give a metal moments that are too large, or that the real one lacks, and can choose the wrong order."], "structure": {"cell": {"a": 8.687, "c": 3.163}, "sites": [["Sc", "4g", 0.1787, 0.6787, 0], ["Fe", "2c", 0, 0.5, 0.5], ["Fe", "8j", 0.0663, 0.2262, 0.5], ["Al", "2a", 0, 0, 0], ["B", "4g", 0.381, 0.881, 0]], "relaxed_in": "r²SCAN", "starting_structure": "a calculated one from the Alexandria database"}, "values": {"mean_charges_e": {"Sc": 1.5, "Fe": -0.39, "Al": 0.83, "B": -0.93}, "charges_of_unlike_sites_e": {"Fe1": -0.06, "Fe2": -0.48}, "mean_basin_volumes_Å3": {"Sc": 9.8, "Fe": 13.9, "Al": 11.0, "B": 9.8}}, "ground_state": {"method": "r²SCAN", "program": "our DFT code", "energy_above_hull_meV_per_atom": 159, "magnetic_order": "ferromagnetic"}, "run_times": {"this_property": ["Our DFT code, r²SCAN single point with Bader charges (20 atoms, 400 k-points, spin-polarised): 53 s on 16 vCPUs (Intel Xeon)."]}}